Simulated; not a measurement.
{"property": "XPS core-level shifts at a defect", "host": "monoclinic ZrO₂", "formula": "ZrO2", "space_group": "P2_1/c", "defect": "Mg on a site of Zr", "symbol": "Mg_Zr(-2)", "charge": -2, "series": ["Core-level shifts of the host's atoms around a guest on a site of Zr in monoclinic ZrO₂"], "method": "Every value is calculated by DFT, and not measured, in the plane-wave PAW program VASP 6.6.1. The cell has 144 sites, on a lattice from r²SCAN in our DFT code, with one mean-value k-point, a cutoff of 410 eV and the PAW files Mg_GW, O and Zr_sv. The start is the lowest state of this charge in an earlier search of many sites, shapes and spins, in r²SCAN and HSE06. Its relaxation is in the meta-GGA r²SCAN, as a closed shell. That state's bonds, charges and core levels are used to choose at most three atoms, within 5.5 Å of the defect. On that structure, r²SCAN, the screened hybrid HSE06 and the GGA PBEsol give each one's binding energy as the difference of two total energies (ΔSCF), without and with a whole core hole. Its electron leaves the cell, the valence electrons relax, and the atoms and the other core electrons are held. The hole has no spin, and there is no spin–orbit coupling. Such an energy holds a constant of the PAW file, so only its shift is given, from a reference in the same supercell. Our own code aligns each cell with the perfect one by its far atoms' core levels, and takes out the potential of a charged defect's images, as Kumagai and Oba's point charges (Phys. Rev. B 89, 195205) in the crystal's calculated static permittivity. Bader charges are from critic2, with the smooth valence density summed in the whole density's basins, so they can differ from all-electron ones. The warm-ups start from neutral atoms' density, which in a charged cell draws a harmless warning from VASP's mixer (BRMIX).", "definitions": "A positive shift is to a higher binding energy. It's that between two peaks of one sample, with one Fermi level, in the limit of few defects. A defect that moves the Fermi level also moves all the peaks together, which isn't counted. A charged defect's own potential is counted, with no screening by free carriers or by a nearby defect of the other sign. The initial-state part is from the Kohn–Sham core level in the ground state, and the screening part is the rest, which is negative where the electrons screen the hole better than at the reference. The final state is the one that an SCF with a closed shell reached, and there are no satellites, widths or intensities. Few atoms lie beside a dilute defect, so a shift doesn't show that its peak could be seen. A small v is a vacancy.", "lab_check": "This method missed its lab check, whose mark was a mean miss of 25%. On 36 shifts of a host's atom with one or two known bonds changed, r²SCAN's mean miss was 0.63 eV, or 56% of the measured shifts' mean size (59% in HSE06 and 52% in PBEsol). Of the 34 that were measured at 0.3 eV or more, it gave 33 the right sign and 1 almost no shift, but it gave the smaller shift of Si–H in silicon the wrong sign. All are lines of O, C, Si, Ge or As, so no metal's line was checked, and none was measured at a lone defect in a bulk crystal. They are of the same bond at a surface, at an interface or in a film, where its strain, screening and charge differ. Our shift was too large in 13 of the 14 where our defect was charged (mostly O–H), and too small in 15 of the 22 where it was neutral. On 6 shifts between two forms of a guest, mostly in heavily doped or implanted samples, r²SCAN's mean miss was 2.55 eV (89%), with every sign right. Most of that miss is from two shifts in SiO₂ between forms of opposite charge, which it made about 2.5 times too large.", "known_error": "In our tests in r²SCAN, a cell about twice as large moved 35 shifts at 16 charged defects by a mean 0.02 eV (1.5% of their mean size) and at most 0.08, and 12 shifts at 6 neutral ones by a mean 0.04 eV (6%) and at most 0.15, at a deep defect in silicon. A cutoff of 600 eV with harder PAW files for the light elements moved 20 shifts by a mean 0.01 eV (0.7%). Like atoms' core levels in the perfect cells differ by up to 0.04 eV, and mostly by under 0.01, so a shift of under 0.1 eV means little. Searching 61 defects again, with three times the random moves, found a lower state at 7 of their 183 stable charges (4%).", "notes": ["Mg's own line isn't given, as this defect is the reference for Mg's other forms in this crystal."], "lines": [{"line": "O 1s", "atom": "O3", "which": "the O whose bonds the defect changes most, or one of several such, which is on or near a site of its own, 2.1 Å from the nearest part of the defect", "neighbours_in_r²SCAN": "2 Zr at 2.00 to 2.09 Å and 1 Mg at 2.08 Å", "Bader_charge_in_r²SCAN_e": -1.32, "against": "the line of O on the same kind of site in the perfect crystal", "shift_eV": {"r²SCAN": -0.81, "HSE06": -0.87, "PBEsol": -0.79}, "shift_from_the_mean_line_of_all_its_sites_eV": {"r²SCAN": -1.04, "HSE06": -1.12, "PBEsol": -1.01}, "agreement_between_methods": "The three methods agree on the sign. They span 0.08 eV, or 10% of their mean size.", "parts_in_r²SCAN_eV": {"initial_state": -0.86, "screening": 0.05}, "alignment_and_images_included_in_r²SCAN_eV": -0.41, "reference_sites_in_r²SCAN": [{"share": 0.5, "neighbours": "4 Zr at 2.15 to 2.27 Å", "Bader_charge_e": -1.36, "shift_from_the_mean_eV": 0.22}, {"is_this_atom's": true, "share": 0.5, "neighbours": "3 Zr at 2.05 to 2.16 Å", "Bader_charge_e": -1.3, "shift_from_the_mean_eV": -0.22}]}, {"line": "Zr 3d", "atom": "Zr17", "which": "of the Zr at and around the defect, the one with the largest initial-state shift, which is on or near a site of its own, 3.8 Å from the nearest part of the defect", "neighbours_in_r²SCAN": "7 O at 1.98 to 2.33 Å", "Bader_charge_in_r²SCAN_e": 2.63, "against": "the line of Zr in the perfect crystal", "shift_eV": {"r²SCAN": -0.5, "HSE06": -0.52, "PBEsol": -0.48}, "agreement_between_methods": "The three methods agree on the sign. They span 0.04 eV, or 8% of their mean size.", "parts_in_r²SCAN_eV": {"initial_state": -0.52, "screening": 0.02}, "alignment_and_images_included_in_r²SCAN_eV": -0.4, "reference_sites_in_r²SCAN": [{"neighbours": "7 O at 2.05 to 2.27 Å", "Bader_charge_e": 2.66}]}], "structure_in_r²SCAN": {"shape": "One Mg lies on a 7-fold site of Zr, with 7 O at 2.02 to 2.52 Å.", "largest_force_eV_per_Å": 0.04, "triplet_above_the_closed_shell_at_this_structure_and_k_point_eV": 4.23, "nearest_and_most_shifted_atoms": {"columns": "atom, x, y and z (Å from the defect's middle), Bader charge (e), and initial-state shift (eV; O 1s and Zr 3d) from its own site in the perfect crystal, or for one of the defect's own atoms from its reference", "rows": ["Mg1 0.000 0.000 0.000 +1.71 –", "O2 -1.692 1.081 -0.251 -1.32 -0.83", "O3 -1.104 -1.567 0.812 -1.32 -0.86", "O4 -0.720 -0.742 -1.876 -1.32 -0.77", "O5 0.748 1.425 1.503 -1.38 -0.75", "O6 1.670 -1.179 -0.937 -1.38 -0.81", "O7 1.192 1.545 -1.166 -1.36 -0.60", "O8 1.302 -1.188 1.801 -1.35 -0.81", "Zr9 -2.377 0.381 -2.101 +2.65 -0.50", "Zr10 0.483 -2.192 -2.520 +2.64 -0.49", "Zr11 2.265 2.509 0.492 +2.65 -0.40", "Zr12 2.692 0.364 -2.107 +2.66 -0.37", "Zr13 -0.356 -2.189 2.661 +2.65 -0.50", "Zr14 2.257 -2.610 0.478 +2.66 -0.40", "Zr15 1.855 0.363 3.087 +2.65 -0.44", "O16 -1.215 1.894 -2.874 -1.30 -0.33", "Zr17 -2.830 2.525 0.478 +2.63 -0.52"]}, "primitive_cell_Å": ["5.1534 0.0000 -0.0098", "0.0000 5.2249 0.0000", "-0.8617 0.0000 5.2606"], "supercell_matrix": [[-1, -2, -1], [1, -2, 1], [-2, 1, 1]], "nearest_image_Å": 12.5}, "run_times": ["r²SCAN relaxation in VASP, with core levels and a triplet's single point (144 atoms): 619 s on 16 vCPUs (AMD EPYC).", "r²SCAN relaxation of the perfect cell in VASP, with core levels and Bader charges (144 atoms): 405 s on 16 vCPUs (AMD EPYC).", "r²SCAN single point in VASP, and its Bader charges in critic2, 2 runs (144 atoms): 195 to 312 s each on 16 vCPUs (AMD EPYC, Intel Xeon).", "r²SCAN single points without a core hole and with each, in VASP, from a semilocal warm-up, 3 runs (144 atoms): 577 to 1,033 s each on 16 vCPUs (AMD EPYC).", "HSE06 single point without a core hole, in VASP, from a semilocal warm-up, 2 runs (144 atoms): 838 to 1,351 s each on 16 vCPUs (AMD EPYC).", "HSE06 single point with a core hole, in VASP, from a semilocal warm-up, 5 runs (144 atoms): 902 to 1,491 s each on 16 vCPUs (AMD EPYC).", "PBEsol single points without a core hole and with each, in VASP, from a semilocal warm-up, 3 runs (144 atoms): 239 to 523 s each on 16 vCPUs (AMD EPYC).", "PBEsol single point without a core hole, in VASP, from a semilocal warm-up (144 atoms): 140 s on 16 vCPUs (AMD EPYC)."]}